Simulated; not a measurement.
{"formula": "CaIrIn2", "space_group": "Pnma", "property": "Mössbauer parameters", "of": {"nucleus": "193Ir"}, "method": {"name": "r²SCAN", "program": "dft", "known_error": "These runs use's own PAW data, which differ from the ground state's."}, "notes": ["Spin–orbit coupling is left out, which can move the gradients at and beside Ir and In. In our tests it moved some heavy elements' by next to nothing, and Bi's in Bi₂Se₃ by over half.", "Where the asymmetry is near 1, the signs and Vzz's axis say little.", "The line was fitted to shifts from −2.26 to +0.26 mm/s, so one outside that range may be further off."], "caution": "Some of these results are doubtful; see the notes after them.", "values": {"sites": {"Ir1": {"isomer_shift_mm_per_s": -0.11, "quadrupole_splitting_mm_per_s": 0.61, "Vzz_1e21_V_per_m2": 3.52, "asymmetry": 0.9, "Vzz_axis": "at 78° to its shortest bond (to In)"}, "Ir2": {"isomer_shift_mm_per_s": 0.36, "quadrupole_splitting_mm_per_s": 1.94, "Vzz_1e21_V_per_m2": 12.5, "asymmetry": 0.16, "Vzz_axis": "at 60° to its shortest bond (to In)"}}, "mean_isomer_shift_mm_per_s": 0.13}, "structure": {"cell": {"a": 15.968, "b": 7.838, "c": 5.734}, "sites": [["Ca", "4c", 0.102, 0.25, 0.2481], ["Ca", "4c", 0.3622, 0.25, 0.9595], ["Ir", "4c", 0.1861, 0.25, 0.7306], ["Ir", "4c", 0.4296, 0.25, 0.4806], ["In", "8d", 0.0398, 0.0543, 0.7528], ["In", "8d", 0.212, 0.55, 0.965]], "relaxed_in": "r²SCAN", "starting_structure": "a calculated one from the Materials Project"}, "ground_state": {"method": "r²SCAN", "program": "dft", "energy_above_hull_meV_per_atom": 0, "magnetic_order": "none"}, "notes_on_the_results": {"notes": ["The parameters are for atoms at rest. Velocities are for the γ ray of 73 keV. The splitting has the sign of eQVzz, for the ground level's tabulated quadrupole moment Q of +751 mb (Stone, IAEA, INDC(NDS)-0833, 2021). A site's number counts its element's sites in the structure's order.", "At Ir1, a coarser mesh of k-points changes the quadrupole splitting by 0.04 mm/s.", "By Löwdin's projections in the DFT code, Ir1's d orbitals hold 8.25 electrons, and dxy + dx²−y² − (dxz + dyz)/2 − dz² is −0.08, with z along the axis of Vzz; Ir2's d orbitals hold 8.30 electrons, and dxy + dx²−y² − (dxz + dyz)/2 − dz² is −0.13, with z along the axis of Vzz. These counts move charge from anions to cations, so they compare only between sites with like neighbours, and to about 0.03 electron. A positive imbalance makes Vzz more positive, but uneven p orbitals, which aren't counted, often outweigh it.", "The isomer shift is against Ir metal, from the density at the nucleus by a straight line that is fitted to the measured shifts of 7 sites. So few sites make the known error itself unsure, and five of them are complex ions, which we calculated in salts of our own choice."]}, "run_times": {"this_property": ["r²SCAN single point with electric field gradients (32 atoms, 140 k-points): 1.7 min on 4 vCPUs (Intel Xeon).", "r²SCAN single point with electric field gradients on a coarser k-mesh as a check (32 atoms, 80 k-points): 2.7 min on 4 vCPUs (Intel Xeon).", "r²SCAN single point (32 atoms, 140 k-points): 68 s on 16 vCPUs (AMD EPYC).", "Together these used 35 vCPU-minutes."]}}